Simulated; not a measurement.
{"formula": "Tl3Ca2OsO6", "space_group": "C2/m", "property": "band gap", "method": {"name": "HSE06, without phonons or spin–orbit coupling", "program": "dft", "known_error": "In our one test on a magnet of a 4d or 5d metal HSE06's gap was about 2 eV wider than the measured one, and in 44 magnetic insulators of 3d metals it missed by 0.7 eV on average."}, "notes": ["Whether the gap is direct is judged in the zone of the magnetic cell, which is twice as large as the crystal's primitive cell and folds its bands.", "Spin–orbit coupling, which is left out, may narrow this gap.", "In our tests on 202 insulators with thallium, it took 0.15 eV off the gap in the median, and up to 1.0.", "HSE06 with spin–orbit coupling isn't set up here for magnets.", "The remaining notes are on the crystal's structure and ground state.", "The ground state's two gaps alone don't show whether spin–orbit coupling has inverted the bands.", "The magnetic orders were compared without spin–orbit coupling, which is strong on Os, and can change which is lowest.", "r²SCAN can choose the wrong magnetic order, or give one to a crystal that really has none."], "caution": "Some of these results are doubtful; see the notes after them.", "values": {"band_gap_eV": 1.05, "gap_type": "indirect", "least_direct_gap_eV": 1.2, "band_gap_with_spin_orbit_eV": null}, "structure": {"cell": {"a": 5.84, "b": 10.112, "c": 6.594, "beta": 105.86}, "sites": [["Tl", "2a", 0, 0, 0], ["Tl", "4g", 0, 0.3329, 0], ["Ca", "4h", 0, 0.1673, 0.5], ["Os", "2d", 0, 0.5, 0.5], ["O", "4i", 0.2767, 0, 0.6856], ["O", "8j", 0.199, 0.3583, 0.6686]], "relaxed_in": "r²SCAN", "starting_structure": "a calculated one from the Alexandria database"}, "ground_state": {"method": "r²SCAN", "program": "dft", "energy_above_hull_meV_per_atom": 68, "band_gap_eV": 0.34, "band_gap_with_spin_orbit_eV": 0.24, "magnetic_order": "antiferromagnetic"}, "notes_on_the_results": {"notes": ["HSE06 can hold up moments and open a false gap in a compound of a 4d or 5d metal that is really a metal, as many ruthenates and molybdates are."]}, "run_times": {"this_property": ["HSE06 single point with band energies (24 atoms, 24 k-points, bands at 5 k-points, spin-polarised): 78 s on 16 vCPUs (Intel Xeon)."]}}